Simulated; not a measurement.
{"material": "amorphous SiO₂/largely crystalline HfO₂ with an oxide layer of 50% Dy and 50% Zr, at 3.6×10¹⁴ cations/cm²", "family": "thinner and thicker dipole layers between amorphous silica and largely crystalline hafnia", "design": {"dopant": "Dy", "codopant": "Zr", "share": 50, "cations": 4}, "added_cations_1e14_per_cm2": {"Dy": 1.81, "Zr": 1.81}, "method": "Learned potentials made this structure. NEP89 quenched the two films, and PET-MAD relaxed them, and then, with every mass set to 25 u, melted the middle of the stack at 5000 K, held it at 3200 K for 4.5 ps, cooled it to 1400 K in 9 ps and then to 100 K, and relaxed it. r²SCAN in our DFT code at 500 eV (PAW, Γ point, dipole correction) then relaxed it for up to 12 steps, towards 0.12 eV/Å. Atoms tagged 0 stayed where the potentials put them, and those tagged 2 moved as one body. The undoped stacks' and crystalline oxides' values were calculated beforehand in our DFT code, with the same PAW files. A threshold shift is the vacuum step of a blank, which is the same stack with a layer of HfO₂, less this stack's. The learned potential is poor for open 4f shells, so it melted Y in place of Dy, and only the DFT relaxation tells the two apart. There Dy is trivalent, with its 4f electrons held in the core, so their levels are left out of the gap. The blank's layer has as many cations as this one. What HSE06 adds to the blank is taken from a blank with eight. No cell was tested for whether bonds still join the silica to the hafnia.", "check_against_measurements": "At this dose the method failed its check. With La, Al and Y, mean shifts from the blank were 0.165 V off, where predicting no shift gives 0.166, though the three came out in the measured order. From the stack with no layer, which wasn't the check's zero, they were 0.05 V off. The measured values were interpolated or scaled from other doses, and the other elements and quantities are unchecked at this one. Measured with Dy alone, in other stacks: about −0.25 V from a 1 nm cap, of which an unknown share reached the interface (Van Elshocht et al., Journal of Vacuum Science and Technology B 27, 209, 2009). No measured shift was compared for Zr.", "limits": "There is no silicon channel, gate metal or fixed charge, and the layer was put at the interface by hand. The potentials have no explicit long-range electrostatics. PET-MAD's energies favour large dipoles more than r²SCAN's do, so it probably exaggerates differences between layers. The slab's free faces can set its gap. The melt's height is fixed by an assumed volume for each oxide, which the added thickness mostly repeats.", "note": "This is one small glass. Its step scatters from glass to glass by 0.6 to 1.2 V, depending on the layer, so only the mean of many is a prediction. A state's shares are as our DFT code divides it among the atoms, and another division would give other shares.", "caution": "Some of these results are doubtful; see the notes after them.", "zero_of_the_shifts": "The blank only adds HfO₂ to HfO₂, which should shift nothing, yet its vacuum step lies 0.21 ± 0.05 V from that of the stack with no layer, for an unknown cause. So the zero of these shifts is unsure by about that much, and those from the blank were mostly more negative than the measured ones. This layer's mean shift is negative from the blank and positive from the stack with no layer, so the calculation doesn't show which way it moves a threshold.", "threshold_shift_of_all_cells_V": {"mean": -0.064, "standard_error": 0.065, "cells": 128, "mean_from_the_stack_with_no_layer": 0.15}, "r2SCAN": {"vacuum_step_hafnia_less_silica_eV": -1.976, "slab_gap_eV": 4.17, "highest_filled_state_shares": {"O": 0.96, "Si": 0.04, "Hf": 0.01, "Zr": 0.0, "Dy": 0.0}, "lowest_empty_state_shares": {"O": 0.39, "Si": 0.0, "Hf": 0.61, "Zr": 0.0, "Dy": 0.0}, "threshold_shift_V": 0.53, "largest_force_left_eV_per_angstrom": 0.531, "dopants": {"Dy": {"effective_coordination_number": 5.78, "oxygen_bond_angstrom": 2.272, "share_of_its_oxygens_on_Si": 0.18, "share_of_its_oxygens_on_Hf": 1.0}, "Zr": {"effective_coordination_number": 5.27, "oxygen_bond_angstrom": 2.059, "share_of_its_oxygens_on_Si": 0.36, "share_of_its_oxygens_on_Hf": 0.91}}, "Si_O_Si_bridges": 43, "oxygens_on_one_Si": 10, "O_O_bonds": 0}, "structure_from_the_learned_potentials": {"cell_angstrom": [10.5, 10.5, 28.0], "elements": "O Si O O O O Si O O O Si O O Si O O Si Si Si O O Si O O O Si Si O Si O O O Si O O Si Si O O Si O Si O Si O O O O Si Si O O Si O O Si O O Si O O O O O O O Si O O O Si O O O Hf O O O O O Hf O O Hf O O Hf O O O Hf O O O Hf O O O Hf O Hf O O O O O O O O O O O Hf O O Hf Hf Hf O O Hf O O Hf Hf Hf Hf Hf Hf Hf O O O Hf Hf Hf O O O O O O Hf O O O Zr O O Zr Dy O O Dy O", "tags": "01001000101100110111010010110011010010011000100000010010000101110110111111221222111211221221211221211122211212222211212222212122211111112111121211111111111", "positions_angstrom": [[7.891, 5.193, 6.504], [9.296, 1.908, 10.829], [6.822, 0.282, 8.234], [1.609, 0.13, 8.185], [1.921, 2.023, 10.349], [0.536, 1.276, 6.063], [8.693, 3.921, 7.169], [8.406, 7.182, 8.206], [3.477, 8.986, 12.173], [0.491, 7.145, 8.098], [8.986, 4.651, 10.261], [7.901, 1.85, 9.993], [2.058, 3.404, 5.555], [9.74, 7.282, 9.144], [9.687, 6.111, 10.277], [7.214, 8.945, 9.987], [4.563, 2.6, 8.443], [2.73, 7.549, 11.908], [2.0, 3.086, 15.018], [7.488, 4.673, 10.811], [5.439, 8.671, 7.938], [10.369, 8.656, 11.654], [3.94, 5.146, 5.416], [1.858, 6.798, 5.825], [2.707, 4.695, 9.778], [4.308, 0.776, 6.114], [6.157, 5.541, 10.958], [0.496, 9.926, 12.446], [6.03, 9.64, 9.088], [7.02, 7.79, 6.032], [6.228, 9.326, 12.363], [4.599, 0.761, 12.724], [7.302, 1.797, 8.5], [10.12, 8.608, 10.028], [4.41, 7.724, 5.67], [0.564, 7.515, 6.502], [7.294, 8.424, 11.528], [9.622, 7.086, 5.874], [4.414, 2.258, 5.366], [2.891, 3.293, 10.646], [8.99, 1.392, 12.321], [1.221, 1.483, 8.987], [6.127, 2.892, 8.541], [3.434, 6.524, 6.152], [5.296, 4.814, 12.08], [3.928, 3.719, 7.489], [5.436, 10.142, 5.757], [4.317, 1.161, 7.706], [8.194, 6.815, 6.625], [3.628, 3.622, 5.9], [8.135, 2.38, 7.216], [1.095, 7.571, 11.959], [0.884, 2.815, 6.484], [3.536, 6.479, 7.762], [10.247, 1.214, 9.655], [1.424, 10.497, 6.563], [8.848, 4.271, 8.729], [2.868, 0.084, 5.826], [5.616, 8.594, 6.321], [9.803, 3.483, 11.0], [0.703, 9.109, 6.244], [6.656, 6.954, 11.542], [2.934, 3.591, 12.204], [4.921, 10.099, 10.203], [10.112, 3.799, 6.395], [4.235, 2.664, 10.001], [3.648, 5.96, 9.331], [1.507, 2.741, 8.0], [5.244, 5.692, 9.612], [8.804, 8.433, 12.174], [4.792, 9.928, 11.837], [3.223, 7.103, 10.429], [7.924, 8.899, 17.445], [3.187, 6.592, 13.207], [9.982, 0.63, 21.105], [8.235, 10.013, 20.818], [1.336, 3.095, 16.523], [6.483, 9.691, 22.63], [8.233, 7.29, 20.626], [8.23, 2.04, 20.618], [1.215, 7.121, 18.529], [6.403, 2.528, 14.796], [8.281, 1.065, 16.943], [4.731, 8.544, 22.207], [9.955, 5.994, 18.966], [9.848, 0.8, 18.978], [1.231, 8.546, 22.21], [1.231, 4.767, 20.82], [3.054, 3.316, 18.506], [4.731, 10.014, 20.815], [8.231, 3.291, 22.204], [6.532, 3.351, 17.819], [8.232, 4.765, 20.818], [9.993, 3.269, 18.376], [2.377, 6.75, 15.242], [2.983, 1.999, 22.574], [2.986, 7.25, 22.583], [1.059, 6.283, 16.701], [6.482, 5.879, 21.109], [8.167, 5.746, 16.843], [1.197, 10.361, 14.241], [10.209, 8.416, 18.166], [4.729, 4.766, 20.819], [6.478, 7.251, 22.578], [6.481, 1.999, 22.572], [6.444, 10.472, 15.142], [2.967, 6.087, 19.035], [4.728, 7.291, 20.623], [8.75, 3.531, 15.368], [4.729, 2.04, 20.618], [9.978, 1.998, 22.577], [1.231, 10.015, 20.818], [2.981, 0.63, 21.103], [1.228, 7.293, 20.628], [2.622, 8.519, 18.208], [8.264, 2.246, 18.566], [8.233, 8.543, 22.209], [4.838, 1.184, 14.633], [2.98, 9.692, 22.63], [1.228, 2.042, 20.62], [4.73, 3.291, 22.204], [9.983, 9.69, 22.634], [9.979, 7.248, 22.586], [3.179, 10.175, 17.238], [9.981, 5.881, 21.112], [1.364, 2.21, 18.405], [1.23, 3.293, 22.206], [6.483, 0.628, 21.102], [2.98, 5.881, 21.111], [6.889, 4.185, 15.908], [1.597, 8.501, 14.991], [4.753, 1.162, 16.936], [9.935, 10.405, 15.223], [8.285, 7.085, 18.338], [4.48, 7.227, 18.316], [4.739, 2.367, 18.556], [6.481, 4.439, 22.632], [6.381, 6.506, 18.839], [1.975, 4.708, 14.632], [3.9, 6.822, 16.453], [3.632, 2.881, 14.852], [9.981, 4.438, 22.634], [9.837, 10.134, 17.256], [2.979, 4.439, 22.634], [5.491, 5.083, 14.932], [3.174, 0.057, 15.218], [6.525, 10.302, 17.099], [6.521, 0.953, 18.974], [1.251, 0.46, 17.236], [4.057, 4.639, 13.528], [10.131, 4.637, 16.671], [5.002, 9.115, 17.703], [3.109, 0.846, 18.951], [8.397, 1.483, 14.383], [1.233, 1.912, 14.228]]}, "structure_after_r2SCAN": {"cell_angstrom": [10.5, 10.5, 28.0], "elements": "O Si O O O O Si O O O Si O O Si O O Si Si Si O O Si O O O Si Si O Si O O O Si O O Si Si O O Si O Si O Si O O O O Si Si O O Si O O Si O O Si O O O O O O O Si O O O Si O O O Hf O O O O O Hf O O Hf O O Hf O O O Hf O O O Hf O O O Hf O Hf O O O O O O O O O O O Hf O O Hf Hf Hf O O Hf O O Hf Hf Hf Hf Hf Hf Hf O O O Hf Hf Hf O O O O O O Hf O O O Zr O O Zr Dy O O Dy O", "tags": "01001000101100110111010010110011010010011000100000010010000101110110111111221222111211221221211221211122211212222211212222212122211111112111121211111111111", "positions_angstrom": [[7.891, 5.193, 6.504], [9.252, 1.978, 10.815], [6.822, 0.282, 8.234], [1.609, 0.13, 8.185], [1.936, 2.013, 10.345], [0.536, 1.276, 6.063], [8.693, 3.921, 7.169], [8.406, 7.182, 8.206], [3.347, 9.14, 11.931], [0.491, 7.145, 8.098], [8.856, 4.724, 10.254], [7.848, 1.857, 10.015], [2.058, 3.404, 5.555], [9.74, 7.282, 9.144], [9.644, 6.15, 10.303], [7.158, 8.932, 10.013], [4.563, 2.6, 8.443], [2.516, 7.78, 11.705], [1.158, 3.696, 14.608], [7.336, 4.844, 10.774], [5.439, 8.671, 7.938], [10.185, 8.884, 11.523], [3.94, 5.146, 5.416], [1.858, 6.798, 5.825], [2.76, 4.714, 9.949], [4.308, 0.776, 6.114], [6.027, 5.742, 11.061], [0.345, 10.254, 11.986], [6.03, 9.64, 9.088], [7.02, 7.79, 6.032], [6.07, 9.559, 12.288], [4.309, 1.034, 12.228], [7.302, 1.797, 8.5], [10.025, 8.667, 9.933], [4.41, 7.724, 5.67], [0.564, 7.515, 6.502], [7.163, 8.569, 11.589], [9.622, 7.086, 5.874], [4.414, 2.258, 5.366], [2.943, 3.236, 10.702], [8.921, 1.443, 12.31], [1.221, 1.483, 8.987], [6.127, 2.892, 8.541], [3.434, 6.524, 6.152], [5.044, 5.088, 12.118], [3.928, 3.719, 7.489], [5.436, 10.142, 5.757], [4.317, 1.161, 7.706], [8.194, 6.815, 6.625], [3.628, 3.622, 5.9], [8.135, 2.38, 7.216], [0.876, 7.84, 12.098], [0.884, 2.815, 6.484], [3.536, 6.479, 7.762], [10.217, 1.327, 9.631], [1.424, 10.497, 6.563], [8.848, 4.271, 8.729], [2.868, 0.084, 5.826], [5.616, 8.594, 6.321], [9.644, 3.566, 11.044], [0.703, 9.109, 6.244], [6.611, 7.083, 11.757], [3.024, 3.305, 12.316], [4.848, 10.146, 10.045], [10.112, 3.799, 6.395], [4.265, 2.67, 9.998], [3.539, 6.047, 9.35], [1.507, 2.741, 8.0], [5.134, 6.021, 9.725], [8.695, 8.645, 12.173], [4.635, 10.098, 11.652], [2.805, 7.236, 10.223], [6.928, 9.21, 16.741], [2.906, 6.851, 12.972], [8.953, 0.863, 20.403], [7.206, 10.247, 20.116], [0.372, 3.65, 16.035], [5.454, 9.925, 21.928], [7.204, 7.523, 19.924], [7.201, 2.273, 19.917], [0.254, 7.493, 17.823], [5.317, 3.237, 14.239], [7.285, 1.328, 16.291], [3.702, 8.777, 21.505], [8.985, 6.286, 18.268], [8.851, 1.047, 18.304], [0.202, 8.779, 21.509], [0.202, 5.0, 20.119], [2.051, 3.59, 17.979], [3.702, 10.248, 20.113], [7.202, 3.524, 21.503], [5.548, 3.62, 17.351], [7.203, 4.998, 20.116], [8.988, 3.542, 17.846], [1.309, 7.262, 14.532], [1.954, 2.232, 21.872], [1.957, 7.483, 21.881], [-0.052, 6.77, 15.938], [5.453, 6.112, 20.407], [7.252, 6.148, 16.246], [0.21, 11.086, 13.78], [9.179, 8.743, 17.615], [3.7, 5.0, 20.117], [5.449, 7.484, 21.876], [5.452, 2.232, 21.87], [5.501, 11.102, 14.523], [1.926, 6.36, 18.332], [3.699, 7.524, 19.921], [7.796, 3.754, 15.064], [3.7, 2.274, 19.916], [8.949, 2.231, 21.875], [0.202, 10.249, 20.116], [1.952, 0.863, 20.401], [0.199, 7.526, 19.926], [1.679, 8.879, 17.712], [7.293, 2.506, 17.903], [7.204, 8.776, 21.507], [3.848, 1.796, 13.988], [1.951, 9.925, 21.929], [0.199, 2.276, 19.919], [3.701, 3.524, 21.502], [8.954, 9.923, 21.932], [8.95, 7.481, 21.885], [2.082, 10.387, 16.37], [8.952, 6.114, 20.41], [0.379, 2.508, 17.77], [0.201, 3.526, 21.505], [5.454, 0.861, 20.401], [1.951, 6.114, 20.409], [6.026, 4.585, 15.604], [0.839, 9.209, 14.934], [3.714, 1.386, 16.256], [8.886, 10.725, 14.617], [7.296, 7.464, 17.715], [3.449, 7.527, 17.626], [3.671, 2.577, 17.873], [5.452, 4.672, 21.93], [5.368, 6.819, 18.15], [1.151, 5.21, 14.002], [2.681, 7.109, 15.83], [2.77, 3.478, 14.87], [8.952, 4.672, 21.932], [8.827, 10.408, 16.603], [1.95, 4.672, 21.932], [4.744, 5.796, 14.907], [2.214, 0.659, 14.388], [5.465, 10.592, 16.422], [5.497, 1.144, 18.279], [0.219, 0.9, 16.436], [3.653, 4.998, 13.494], [9.167, 5.026, 16.235], [3.95, 9.32, 16.758], [2.059, 1.077, 18.216], [7.378, 1.827, 13.963], [0.442, 2.559, 13.738]]}, "notes_on_the_results": {"known_limit": "Where our DFT code holds a lanthanide's 4f shell in the core, it uses pslibrary's PAW files with an added f projector. That projector was set by agreement with VASP, so a repeat in VASP isn't wholly independent. "}, "run_times": ["melt and quench of 2 cells with the learned potential PET-MAD, 64 runs (155 atoms): 1,913 to 5,503 s each on 4 vCPUs (AMD EPYC, Intel Xeon).", "r²SCAN relaxation in our DFT code, 128 runs (155 atoms): 96 to 713 s each on 16 vCPUs (AMD EPYC, Intel Xeon).", "HSE06 single point in our DFT code, 4 runs (155 atoms): 552 to 812 s each on 16 vCPUs (AMD EPYC)."]}